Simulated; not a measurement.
{"property": "capture of carriers at a defect's level", "host": "rock-salt MgO", "formula": "MgO", "space_group": "Fm-3m", "defect": "Re on a site of Mg", "symbol": "Re_Mg", "level": "(0/-1)", "series": ["Capture at the levels of Re_Mg in rock-salt MgO", "Capture at the (0/-1) level of Re_Mg in rock-salt MgO, alone and with a neighbouring defect", "Capture at the (0/-1) level of defects on a site of Mg in rock-salt MgO", "Capture at the (0/-1) level of Re on a cation's site, in several hosts"], "method": "Every value is calculated by DFT, and not measured, in our plane-wave PAW DFT code. Each is under its method's name: the screened hybrid HSE06; DD-r²SCAN, which is r²SCAN with a share of 1/ε∞ = 0.333 of unscreened exact exchange; the middle-range hybrid HISS; or plain r²SCAN, whose gap is too narrow. The cell has 160 sites, on r²SCAN's lattice, with one mean-value k-point and smooth cutoffs centred on 510 eV (HSE06 and HISS) and 540 eV (DD-r²SCAN and r²SCAN). Each charge's start came from a search of many sites, shapes and spins in r²SCAN and HSE06. HSE06 relaxed those starts. To find two states that a downhill path joins, one charge's structure is then given the other charge and relaxed. Each method relaxed both states at those spins, and followed each along the line through the minima, with closed shells kept unpolarised. Lower electronic states were searched for at both minima's structures, and not at the other points. The points take a looser SCF tolerance than the default, which moved a test's energy by under 0.2 meV. Where the carrier leaves its orbital on the defect, the difference of the two curves is extended as a straight line. Levels have Kumagai and Oba's correction (Phys. Rev. B 89, 195205), and count from that method's own band edges. The ions beyond the cell are added, as a second vibration that a point charge displaces, to the relaxation energies, Huang–Rhys factors, light, barriers and cross-sections. Cross-sections follow Alkauskas, Yan and Van de Walle (Phys. Rev. B 90, 075202), on each method's anharmonic curves. All take HSE06's electron–phonon coupling with the bands within 26 meV of the edge, uncorrected for the cell's charge, and a point charge's Sommerfeld factor at HSE06's harmonic mean mass. That analysis is by our own code. There is no spin–orbit coupling, dispersion term, vibrational entropy or narrowing of the gap by vibrations.", "lab_check": {"result": "This kind missed most of the marks that were set before it was compared with measurements. Only its levels passed. The figures are HSE06's, mostly for Si, Ge and GaN, and no gate oxide or silicon nitride was checked.", "levels": "Passed in HSE06 and DD-r²SCAN, and missed in the other two. 55 of 57 were found, and missed by 0.13 eV on average (10% of the gap), and by up to 0.67. DD-r²SCAN's missed by 0.13, HISS's by 0.18 and r²SCAN's by 0.28. Differences within a host missed by 0.14 eV, which is 90% of their mean size, though those over 0.2 eV had the right sign in 93% of pairs. The only three in oxides (Ga₂O₃ and ZnO) were all about 0.4 eV too shallow (34 to 71% of their depth). HSE06's gaps of GaN and AlN are 8% too narrow, and the other hybrids' 5 to 16% too wide. Oxides' gaps may be further off.", "relaxation_energies": "Missed. 20 were too large by 0.17 eV on average (53% of the measured mean), as an offset and not a factor, and the other hybrids' were larger still. In GaN about 0.07 eV of that comes from how the measured ones are defined. Changes within a host were good to 28%, and those over 0.1 eV had the right sign in 96% of pairs. Ten phonon energies were 37% too low, largely as they leave out the ions beyond the cell.", "light": "Missed. All 16 energies were too low, by 0.45 eV on average (17%; DD-r²SCAN's missed by 12% and HISS's by 11%) and by up to 1.3 in ZnO, though changes over 0.2 eV within a host all had the right sign. Ten widths in GaN were within 11% on average, but their order was unreliable.", "cross_sections": "Missed badly. 30 of 44 got a value. The 16 that release under three times their relaxation energy were off by a median factor of 10, and by up to 10⁵. The other 14 were off by a median factor of about 6,000, and by up to 10¹⁰ or more, nearly all too low, as were all 7 at attractive centres.", "barriers": "Missed. The cross-sections' own had a value for only 11, which missed by 0.02 eV on average, or as much as their size. Of the 16 classical barriers on the curves, 8 were under 0.1 eV, and the rest were 0.12 to 2.3 eV. So a high barrier or a small cross-section here doesn't show that the real capture is slow."}, "known_error": "A random sample, of 69 levels of 25 defects, was repeated in HSE06 in a cell about twice as large, at one k-point. In gaps over 2 eV the levels moved by 0.3% of the gap on average, the relaxation energies by 1.5% of their mean and the barriers by 5% of theirs. In narrower gaps those were 1.3%, 7% and 27%, the last mostly in a few cases. Cross-sections typically moved under twofold, but at worst by over 10⁵ (in Ge). By the later, fuller set of those repeats, about one in nine distances between the minima, and one in seven Huang–Rhys factors, moved by 10% or more. Searching 26 crossings in all coordinates changed their barriers by about 20% of their mean, and lowered 5 by over 0.1 eV. In a small cell, VASP's HSE06 repeated 172 sums of the two relaxation energies to 0.3% of their mean in the wider gaps, and to 0.5% in the narrower. In one more it ended in another electronic state, and was 55% higher. A barrier that rests on an extended curve is rough. Searching 47 defects again, with three times the random moves, found a state that was over 0.1 eV lower at 5 of their 154 stable charges (3%), all in oxides.", "definitions": "Q is the mass-weighted distance along the straight line from the higher charge's minimum (x = 0) to the lower's (x = 1). A charge's relaxation energy is its energy at the other's structure above its own minimum. Its phonon energy is from the cell's curvature along Q about that minimum, and its Huang–Rhys factor counts the phonons in its relaxation. A barrier on the curves is the least classical energy at which the two states meet, with the carrier at its band's edge. Tunnelling or a crossing off the line can make a real activation energy far lower, and a repulsive centre's field adds to it. Marcus's is (released − λ)²/4λ, for the mean relaxation energy λ, where the two are within twofold. A capture is inverted if it releases more than the final charge's relaxation energy. Light's energies are vertical ones, between the level and that band's edge. They're given where they lie in the gap and both charges keep the carrier on the defect, and don't show that it glows. A width is at half height, for a Gaussian. It takes one vibration along the line for all those in the cell, and so is narrower than they would give wherever soft and stiff ones both take part. A cross-section is for direct capture by many phonons alone, into one final structure, and is the coefficient over √(3kT/m), with the density-of-states mass. It leaves out capture through excited or hydrogen-like states, other vibrations, Auger capture and light, so a real one can be far larger. The carrier is taken to be in its band, though many oxides trap holes by themselves. A host's atom between the sites, with an empty site beside it, has sometimes just swung aside by about 1 Å, with its bonds whole. A small v is a vacancy.", "notes_with_values_in_HSE06_unless_they_name_another_method": ["Some of these results are doubtful; see the notes after them."], "band_gap_eV": {"HSE06": 6.54, "DD-r²SCAN": 8.62, "HISS": 7.81, "r²SCAN": 5.69}, "level_above_valence_band_eV": {"HSE06": 5.51, "DD-r²SCAN": 6.75, "HISS": 6.32, "r²SCAN": 4.75}, "distance_between_the_minima_u½Å": {"HSE06": 1.13, "DD-r²SCAN": 1.15, "HISS": 1.13, "r²SCAN": 1.12}, "longest_move_of_an_atom_Å": {"HSE06": 0.09, "DD-r²SCAN": 0.09, "HISS": 0.09, "r²SCAN": 0.09}, "part_of_each_relaxation_energy_from_ions_beyond_the_cell_eV": 0.42, "states": [{"charge": 0, "net_spin_μB": 1, "structure_in_HSE06": "One Re lies on a 6-fold site of Mg, with 6 O at 2.16 to 2.22 Å.", "relaxation_energy_eV": {"HSE06": 1.18, "DD-r²SCAN": 1.22, "HISS": 1.23, "r²SCAN": 1.13}, "phonon_energy_meV": {"HSE06": 73, "DD-r²SCAN": 74, "HISS": 75, "r²SCAN": 72}, "Huang_Rhys_factor": {"HSE06": 15.0, "DD-r²SCAN": 16.0, "HISS": 16.0, "r²SCAN": 15.0}}, {"charge": -1, "net_spin_μB": 0, "structure_in_HSE06": "One Re lies on a 6-fold site of Mg, with 6 O at 2.25 Å.", "relaxation_energy_eV": {"HSE06": 1.2, "DD-r²SCAN": 1.26, "HISS": 1.25, "r²SCAN": 1.17}, "phonon_energy_meV": {"HSE06": 71, "DD-r²SCAN": 73, "HISS": 73, "r²SCAN": 71}, "Huang_Rhys_factor": {"HSE06": 16.0, "DD-r²SCAN": 16.0, "HISS": 16.0, "r²SCAN": 15.0}}], "electron_capture": {"reaction": "Re_Mg(0) + e⁻ → Re_Mg(-1)", "centre": "neutral", "energy_released_eV": {"HSE06": 1.03, "DD-r²SCAN": 1.88, "HISS": 1.49, "r²SCAN": 0.94}, "barrier_on_the_curves_eV": {"HSE06": 0.01, "DD-r²SCAN": 0.08, "HISS": 0.01, "r²SCAN": 0.01}, "Marcus's_barrier_eV": {"HSE06": 0.01, "DD-r²SCAN": 0.08, "HISS": 0.01, "r²SCAN": 0.01}, "emitted_light_eV": {"DD-r²SCAN": 0.62, "HISS": 0.24}, "absorbed_light_that_frees_the_carrier_eV": {"HSE06": 2.21, "DD-r²SCAN": 3.1, "HISS": 2.72, "r²SCAN": 2.07}, "no_cross_section": "No usable electron–phonon coupling was obtained."}, "hole_capture": {"reaction": "Re_Mg(-1) + h⁺ → Re_Mg(0)", "centre": "attractive", "energy_released_eV": {"HSE06": 5.51, "DD-r²SCAN": 6.75, "HISS": 6.32, "r²SCAN": 4.75}, "barrier_rests_on_an_extended_curve_in": "HSE06, DD-r²SCAN, HISS and r²SCAN", "barrier_on_the_curves_eV": {"HSE06": "over 2.5", "DD-r²SCAN": "over 2.5", "HISS": "over 2.5", "r²SCAN": "over 2.5"}, "Marcus's_barrier_eV": {"HSE06": "over 2.5", "DD-r²SCAN": "over 2.5", "HISS": "over 2.5", "r²SCAN": "over 2.5"}, "emitted_light_eV": {"HSE06": 4.33, "DD-r²SCAN": 5.52, "HISS": 5.09, "r²SCAN": 3.62}, "its_width_at_0_K_eV": {"DD-r²SCAN": 0.71, "r²SCAN": 0.68}, "absorbed_light_that_frees_the_carrier_eV": {"DD-r²SCAN": 8.0, "HISS": 7.57}, "doubts_on_the_cross_section": "In HSE06 the capture releases over three times its relaxation energy, where one vibration gives far too little, and other routes usually take over. The coupling along the line is very weak, as it is where symmetry forbids it, so other vibrations, or a band just past the edge, may carry the capture. An attractive centre often captures much faster through its hydrogen-like states.", "direct_multiphonon_cross_section_at_300_K_cm²": {"HSE06": "under 1e-24", "DD-r²SCAN": "under 1e-24", "HISS": "under 1e-24", "r²SCAN": "under 1e-24"}, "in_HSE06": {"coupling_eV_per_u½Å": 0.0, "coupling_taken_at": "Re_Mg(0)", "Sommerfeld_factor_at_300_K": 15.0}}, "agreement_between_methods": {"the_level_lies": {"in the gap's upper half": "HSE06, DD-r²SCAN, HISS and r²SCAN"}, "the_lower_barrier_on_the_curves_is": {"the electron's": "HSE06, DD-r²SCAN, HISS and r²SCAN"}, "the_electron's_capture_is": {"not inverted": "HSE06 and r²SCAN", "inverted": "DD-r²SCAN and HISS"}, "the_hole's_capture_is": {"inverted": "HSE06, DD-r²SCAN, HISS and r²SCAN"}, "range_of_λ_among_the_hybrids_as_percent_of_its_mean": 5}, "atoms_in_HSE06": {"orbital_that_takes_the_carrier": "By Löwdin's projections at x = 0.5 and one k-point, which can make like atoms differ, it has 86% on Re1 (mostly d), and 0% on the half of the atoms that is furthest from the defect.", "bonds_and_near_distances_that_change_most_Å_from_0_to_-1": ["O2–Re1 2.159 → 2.249", "O3–Re1 2.159 → 2.248", "O1–Re1 2.159 → 2.248", "O4–Re1 2.159 → 2.248", "Mg1–O4 2.065 → 1.986", "O2–Mg2 2.066 → 1.987"], "columns": "atom | place at x = 0, in Å from the defect's middle | move to x = 1, in Å | moments at x = 0 and 1, in μB | Bader charges likewise", "nearest_atoms": ["Re1 | 0.00 0.00 0.00 | 0.00 0.00 0.00 | 0.77 0.00 | 1.08 0.46", "O1 | 0.00 0.00 2.16 | 0.00 0.00 0.09 | 0.04 0.00 | -1.63 -1.67", "O2 | 0.00 -2.16 0.00 | 0.00 -0.09 0.00 | 0.04 0.00 | -1.63 -1.67", "O3 | 0.00 2.16 0.00 | 0.00 0.09 0.00 | 0.04 0.00 | -1.63 -1.67", "O4 | 0.00 0.00 -2.16 | 0.00 0.00 -0.09 | 0.04 0.00 | -1.63 -1.67", "O5 | 2.22 0.00 0.00 | 0.03 0.00 0.00 | 0.00 0.00 | -1.65 -1.67", "O6 | -2.22 0.00 0.00 | -0.03 0.00 0.00 | 0.00 0.00 | -1.65 -1.67", "Mg1 | 0.00 0.00 -4.22 | 0.00 0.00 -0.01 | 0.00 0.00 | 1.74 1.74", "Mg2 | 0.00 -4.22 0.00 | 0.00 -0.01 0.00 | 0.00 0.00 | 1.74 1.74"]}, "curves_in_HSE06": {"columns": "x | Q in u½Å | the cell's energy in eV above its own minimum, of Re_Mg(0) | of Re_Mg(-1). Brackets mark a point that the curve leaves out, as one charge's electrons are changing their state there or before it, and a dash one that wasn't obtained.", "points": ["-1.77 | -1.99 | 2.604 | –", "-1.30 | -1.47 | 1.404 | (3.652)", "-0.86 | -0.97 | 0.604 | (2.586)", "-0.42 | -0.47 | 0.142 | 1.564", "0.00 | 0.00 | 0.000 | 0.777", "0.25 | 0.28 | 0.050 | 0.437", "0.50 | 0.56 | 0.198 | 0.194", "0.75 | 0.85 | (0.437) | 0.048", "1.00 | 1.13 | (0.755) | 0.000", "1.42 | 1.61 | (1.490) | 0.140", "1.88 | 2.12 | (2.567) | 0.600", "2.34 | 2.64 | – | 1.400", "2.83 | 3.19 | – | 2.601"]}, "host_crystal": {"primitive_cell_Å": ["2.1019 -2.1019 0.0000", "-2.1019 0.0000 -2.1019", "2.1019 2.1019 0.0000"], "supercell_matrix": [[1, 4, 5], [-1, -2, 3], [3, -2, -1]], "nearest_image_Å": 12.6, "means_over_directions_in_r²SCAN": {"optical_permittivity": 3.01, "static_permittivity": 9.8, "mean_longitudinal_optical_phonon_meV": 89}, "masses_of_one_band_and_valley_in_HSE06": {"electron": {"density_of_states": 0.36, "harmonic_mean": 0.36}, "hole": {"density_of_states": 2.3, "harmonic_mean": 0.86}}}, "notes_on_the_results": {"notes_with_values_in_HSE06_unless_they_name_another_method": ["In HSE06 and HISS the carrier changes its orbital on the defect between the minima. The curves keep to one orbital, so barriers beyond that change are less sure."]}, "run_times": ["HSE06 relaxation and search for lower electronic states in our DFT code, 3 runs (160 atoms): 23 to 88 s each on one H100.", "HSE06 in our DFT code: both charges' relaxations, the points of both curves, and the searches for lower electronic states (160 atoms): 229 s on one H100.", "HSE06 relaxation of the perfect supercell, and band edges in the primitive cell, in our DFT code (160 atoms): 14 s on one H200.", "HSE06 electron–phonon couplings with the band edges in our DFT code (160 atoms): 102 s on one H100.", "DD-r²SCAN in our DFT code: both charges' relaxations, the points of both curves, and the searches for lower electronic states (160 atoms): 353 s on one H100.", "DD-r²SCAN relaxation of the perfect supercell, and band edges in the primitive cell, in our DFT code (160 atoms): 20 s on one H200.", "HISS in our DFT code: both charges' relaxations, the points of both curves, and the searches for lower electronic states (160 atoms): 303 s on one H100.", "HISS relaxation of the perfect supercell, and band edges in the primitive cell, in our DFT code (160 atoms): 35 s on one H200.", "r²SCAN in our DFT code: both charges' relaxations, the points of both curves, and the searches for lower electronic states (160 atoms): 1,180 s on 32 vCPUs (AMD EPYC 9755).", "r²SCAN relaxation of the perfect supercell, and band edges in the primitive cell, in our DFT code (160 atoms): 13 s on 32 vCPUs (AMD EPYC)."]}